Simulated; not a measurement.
{"formula": "MnPSe3", "space_group": "R-3", "property": "a magnetic insulator's quasiparticle gap, and each spin's band edges", "method": {"name": "spin-polarised G₀W₀, starting from the crystal as relaxed in r²SCAN+rVV10", "program": "VASP 6.6.1", "settings": {"start": "r²SCAN+U"}, "as_run": ["The shifts are those of like states in self-consistent r²SCAN+U, at the edges' k-points and others near them in energy. That run has a U of 4 eV, starts from the collinear filling of the d orbitals, and tries no other."], "by_quantity": ["band gap, least direct gap: G₀W₀ from r²SCAN+U", "band gap: G₀W₀ from r²SCAN+U with spin–orbit coupling"], "spin_orbit_shift_from": {"band gap": "r²SCAN+U"}, "in_general": "One step of many-body perturbation theory corrects each spin's band edges, in the ground state's magnetic order. Multiplets and phonons are left out, as is spin–orbit coupling unless named. Against 15 magnets' measured, mostly optical gaps, G₀W₀ from r²SCAN missed by 0.35 eV on average. From HSE06 it was near for Mn²⁺, and otherwise 0.8–1.8 eV too wide. In one more, nearly gapless in r²SCAN, both were far too narrow. VASP calculates every self-energy. Our own scripts extrapolate its results in mesh and basis, carry the basis's effect from state to state by a fit, interpolate between k-points, and add spin–orbit shifts from r²SCAN+U, or else PBEsol+U.", "caveats": ["In tests on several magnets, a second GW code with other pseudopotentials gave gaps up to 0.6 eV wider or narrower, which the stated numerical error doesn't cover."]}, "caution": "Some of these results are doubtful; see the notes after them.", "structure": {"cell": {"a": 6.354, "c": 20.072}, "sites": [["Mn", "6c", 0, 0, 0.1675], ["P", "6c", 0, 0, 0.4446], ["Se", "18f", -0.0009, 0.3351, 0.2512]], "relaxed_in": "r²SCAN+rVV10", "starting_structure": "a calculated one from the Materials Project"}, "values": {"band_gap_by_G₀W₀_from_r²SCAN+U_in_eV": 2.91, "least_direct_gap_within_one_spin_by_G₀W₀_from_r²SCAN+U_in_eV": 2.98, "splitting_of_the_conduction_edge_between_the_spins_by_G₀W₀_from_r²SCAN+U_in_eV": 0, "splitting_of_the_valence_edge_between_the_spins_by_G₀W₀_from_r²SCAN+U_in_eV": 0, "edges_in_opposite_spins_by_G₀W₀_from_r²SCAN+U": false, "band_gap_of_the_r²SCAN+U_run_from_which_G₀W₀_starts_in_eV": 2.18, "margin_from_the_conduction_edge_up_to_the_lowest_empty_d_level_by_G₀W₀_from_r²SCAN+U_in_eV": 1.88, "band_gap_by_G₀W₀_from_r²SCAN+U_with_spin–orbit_coupling_in_eV": 2.89, "splitting_of_the_conduction_edge_between_the_spins_by_G₀W₀_from_r²SCAN+U_with_spin–orbit_coupling_in_eV": 0, "margin_from_the_conduction_edge_up_to_the_lowest_empty_d_level_by_G₀W₀_from_r²SCAN+U_with_spin–orbit_coupling_in_eV": 1.89}, "notes_on_the_results": {"notes": ["G₀W₀ from r²SCAN+U, by VASP, on its structure and magnetic order from r²SCAN+rVV10, with the screening's full dependence on frequency and without spin–orbit coupling or phonons. The start has a U of 3.5 eV on Mn, on which the result depends. G₀W₀'s self-energy takes that term's place.", "Band gap by G₀W₀: 2.91 eV, indirect, from a point near k = (0.31, −0.16, 0.21) to a point near k = (0.33, 0.33, 0.1). The least direct gap is 2.98 eV, at a point near k = (0.65, −0.32, 0.59). Here k is in the reciprocal axes of the conventional cell.", "By their charge within the atoms' spheres, at the nearest k-points that were calculated, the states at the top are 48% Se p and 16% Mn d, and those at the bottom 22% Se p and 13% Mn d. At the k-points that were calculated, the lowest empty level with 35% or more of its charge in d orbitals lies 1.88 eV above the bottom. It has 55% in them, with most on Mn. In r²SCAN+U that margin is 1.83 eV. In these runs r²SCAN+U's own gap is 2.18 eV. The electrons' permittivity ε∞, in the RPA on r²SCAN+U's orbitals, is 6.4 on the finest mesh. The quasiparticles' weights Z are 0.77 at the top and 0.77 at the bottom.", "Convergence: meshes of 4 and 8 k-points, with the screening and the empty bands cut off at 100 eV, put the two edge states 2.94 eV apart. Extrapolating the mesh changes that by +0.02 eV, and extrapolating the basis by −0.04 eV. These steps are numerical, and only their sum is G₀W₀'s gap. The basis's effect was found on a coarse mesh, with cutoffs of up to 350 eV, and carried to these states by a fit on their orbitals. The gap's numerical error is about ±0.08 eV, mostly from the k-mesh.", "With spin–orbit coupling and the spins along c, the gap is 2.89 eV and the lowest empty d level lies 1.89 eV above the bottom. The shifts are those of like states in self-consistent r²SCAN+U, at the edges' k-points and others near them in energy. That run has a U of 4 eV, starts from the collinear filling of the d orbitals, and tries no other."], "on_the_method": {"caveats": ["The gap's numerical error is about ±0.08 eV, mostly from the k-mesh."], "uncertainty_of_the_calculation": {"band gap": "0.08 eV"}}}, "run_times": {"this_calculation": ["VASP, G₀W₀@r²SCAN+U quasiparticle energies with ground states in r²SCAN and r²SCAN+U, 3 runs (10 atoms, 624 bands, 100 eV screening cutoff, spin-polarised): from 3.0 min (1 k-point) to 12 min (2×2×2 k-mesh) on 16 vCPUs, summing to 21 min.", "VASP, G₀W₀@r²SCAN+U quasiparticle energies with ground states in r²SCAN and r²SCAN+U, 2 runs (10 atoms, 1 k-point, spin-polarised): 14 min (2,304 bands, 260 eV screening cutoff) and 25 min (3,584 bands, 350 eV screening cutoff) on 32 vCPUs (AMD EPYC).", "VASP, r²SCAN+U band energies with and without spin–orbit coupling, including ground states in r²SCAN and r²SCAN+U (10 atoms, 1 k-point, spin-polarised): 14 min on 16 vCPUs (AMD EPYC).", "Together these used 30 vCPU-hours."]}}